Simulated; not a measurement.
{"formula": "Ca3BiP", "space_group": "R-3c", "property": "refractive index and optical absorption", "method": {"name": "r²SCAN+rVV10 by independent particles, moved to HSE06's gap, without excitons, local fields, phonons or spin–orbit coupling", "program": "dft", "known_error": "In our tests on 54 crystals with direct gaps over 1.2 eV, it missed the refractive index measured below the gap by 3% on average, while Abbe numbers were about a quarter too high, and absorption near the edge was often only half the measured."}, "notes": ["If p, d or f levels of Bi form a band edge, spin–orbit coupling mixes them, which can shrink the spread between polarisations.", "The onsets share the error of HSE06's gap. In our tests on 56 compounds of Tl, Pb or Bi, HSE06 without spin–orbit coupling missed the measured gap by 0.5 eV on average, and was usually too wide.", "The remaining notes are on the crystal's structure and ground state.", "Without spin–orbit coupling, the gap in r²SCAN+rVV10 of a compound of Pb, Bi or Po can be far wider than the real one, as it is in PbTe and Bi₂Te₃.", "With spin–orbit coupling a gap in r²SCAN+rVV10 is usually too narrow, so it needn't be nearer the real one than the gap without."], "caution": "Some of these results are doubtful; see the notes after them.", "structure": {"cell": {"a": 7.702, "c": 18.122}, "sites": [["Ca", "18e", 0.4183, 0, 0.25], ["Bi", "6a", 0, 0, 0.25], ["P", "6b", 0, 0, 0]], "relaxed_in": "r²SCAN+rVV10", "starting_structure": "a calculated one from the Alexandria database"}, "values": {"refractive_index_at_long_wavelengths": 3.11, "electronic_permittivity": 9.69, "refractive_index_at_589_nm": 4.0, "refractive_index_at_589_nm_by_polarisation": {"across c": 4.08, "along c": 3.83}, "birefringence_at_long_wavelengths": 0.022, "birefringence_at_589_nm": 0.247, "abbe_number": null, "onset_of_direct_absorption_at_1_per_μm_eV": 1.25, "onset_above_band_gap_eV": 0.17, "onset_of_direct_absorption_at_10_per_μm_eV": 1.94, "direct_absorption_at_589_nm_per_μm": 13, "efficiency_of_an_ideal_solar_cell_0.5_μm_thick_by_direct_absorption_percent": 27.9}, "ground_state": {"method": "r²SCAN+rVV10", "program": "dft", "energy_above_hull_meV_per_atom": 29, "magnetic_order": "none"}, "notes_on_the_results": {"notes": ["Every transition is moved down by 0.01 eV, which makes the least direct gap 1.08 eV, as in HSE06. That is also its band gap.", "The transition across r²SCAN+rVV10's least direct gap, at Γ, is allowed: its Kane energy 2|p|²/m is 3.22 eV, as a mean over polarisations (0.00 across c and 9.7 along c).", "Some polarisation reaches 1 per μm at 1.12 eV, and at 1.39 eV all of them do, a spread of 0.26 eV. By axis, it is first reached at 1.39 eV across c and 1.12 eV along c.", "Up to 8 eV, the mean ε₂, smoothed by 0.1 eV, has a peak of 20 at 3.1 eV.", "Light of 589 nm lies above the direct gap, so the index there is the real part of a complex one, which we haven't tested and which can change fast with the wavelength. The mean index rises by 0.3106 from 656 to 486 nm, for an Abbe number of 9.7, which doesn't count, since the crystal absorbs at or near those wavelengths.", "Sunlight (AM1.5G) offers 44.7 mA/cm² above the band gap of 1.08 eV, of which a film 500 nm thick on a mirror, with no reflection at its front, absorbs 38.9. With only the radiative loss of a perfect absorber with that gap, a film's efficiency would be 27.9%.", "Spin–orbit coupling, which is left out, narrows the least direct gap by 0.28 eV, and may move the onsets by as much.", "The remaining notes are on the crystal's structure and ground state.", "The crystal lies 29 meV per atom above another structure of this formula, one from OQMD in space group Pnma."]}, "run_times": {"this_property": ["HSE06 single point with band energies (10 atoms, 4×4×4 k-mesh, bands at 1 k-point): 23 s on 16 vCPUs (AMD EPYC).", "r²SCAN+rVV10 single point with independent-particle optics (10 atoms, 4×4×4 k-mesh, 135 bands, k·p interpolation between the k-points): 63 s on 4 vCPUs (AMD EPYC).", "r²SCAN+rVV10 single point with independent-particle optics (10 atoms, 4×4×4 k-mesh, 1 k-point for the optics, 47 empty bands): 20 s on 4 vCPUs (AMD EPYC).", "Together these used 12 vCPU-minutes."]}}